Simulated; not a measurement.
{"film": "amorphous In–Ga–Zn oxide (In:Ga:Zn = 2:1:3)", "defect": "one added H", "method": "Plane-wave PAW DFT in VASP 6.6.1, with the potentials In_d, Ga_d_GW, Zn, O and H, at 450 eV, in a periodic amorphous cell of about 72 metal atoms, made self-consistent at the one k-point (¼, ¼, ¼). Each run begins with a rough one in PBEsol, which in a charged cell gives a BRMIX warning, as it starts from neutral atoms. Every run is a single point at a structure that r²SCAN relaxed in our DFT code, in a cell that a learned potential had quenched. A defect's structure is a minimum from a search about one site. It needn't be the lowest there, nor its charge the stable one. The cell has one defect for about 100 O, and a uniform background cancels any charge. Its O are matched to the perfect film's by the least movement, which also names any vacant site, and a distance from the defect is from the nearest of that site and its H. r²SCAN and LAK are meta-GGAs, and HSE06 is a screened hybrid. A shift is a core electron's binding energy, as XPS sees it, less its element's mean in the perfect cell. An initial-state shift has no hole, and is that of the depth of r²SCAN's 1s level, for the metals too. A shift with the hole comes from the cost in total energy of taking an electron from one atom's O 1s, In 3d, Ga 2p or Zn 2p shell and out of the cell, while the valence electrons relax, without spin, and the atoms and the other core electrons are held. That cost less the 1s level's depth is set against its mean over eight O, or two atoms of that metal, drawn at random from the perfect cell, and the difference is added to the initial-state shift. A defect's cell is aligned with the perfect one on the levels of the half of the atoms that lie furthest from the defect. The atoms described are any hydroxyl's O, the nearest metal to any H on metal and, where electrons are trapped, the nearby metal or pair of metals whose spheres gain most s electrons in r²SCAN. Beside an H, those must also match the metals that hold the electrons in our DFT code. If that leaves no O or no metal, the most changed one is added, which is that within 4 Å whose 1s level the defect moves most, up or down. In, Ga and Zn count as bonded to O within 2.65, 2.35 and 2.5 Å, and to H within 2.45, 2.2 and 2.25, and H to O within 1.3.", "film's_making": "The film is modelled by 7 cubic, periodic and stoichiometric cells of 162 atoms, with no surface and no hydrogen of their own. A learned potential cooled each from a melt, at 10 K/ps from 1,900 to 700 K, at no pressure. 3 more of this film's cells were dropped for beginning to crystallise. r²SCAN relaxed the cells to zero pressure, though a cube keeps a shear stress of about 1 GPa, and aged them: it put a vacancy (neutral, and +2) or a proton at each O, or a hydride beside each metal atom, relaxed, undid that and relaxed again, and kept any form that was over 0.04 eV lower with no O–O or metal–metal bond. A wider search can still find lower ones. A sputtered or ALD film isn't made so, and its structure may differ.", "known_errors": "An initial-state shift can have the wrong sign beside a defect: in our first 450 or so defects, r²SCAN's hole added 0.4 to 1.0 eV at a hydroxyl, and took 0.3 to 1.0 eV from a metal with trapped electrons, 0.2 ± 0.1 from a hydride's metal and 0.1 ± 0.2 from an O beside a vacancy. Beside a charged defect that was alone, with no free carriers, the shifts would be roughly 0.2 eV higher for each positive charge and lower for each negative one, which can be 100% of them, and that isn't added. The few drawn atoms leave the zero of the shifts with a hole unsure by about 0.04 eV, or 8% of a shift of 0.5 eV. In five defects' cells, a cutoff of 600 eV or four k-points moved r²SCAN's shifts by at most 0.01 eV, or 2% of their mean size. Between gases, such shifts were within about 5% of those of PySCF with all electrons, though each metal had only two or three gases. No larger cell was tried, and no second code has repeated a film.", "lab_check": "Against hydroxyls' measured O 1s shifts in eight crystalline hydroxides and oxyhydroxides, r²SCAN's were 14% (0.16 eV) off on average, mostly too small, which passes our bar of 25%. LAK's and HSE06's were 12% off. In amorphous InGaZnO₄, ZnGa₂O₄ and ZnAl₂O₄, seven separations of O 1s from a metal's line, less the same in that metal's own oxide, were 92% (0.23 eV) off in r²SCAN, which misses that bar, though the sources themselves scatter by 0.1 to 0.3 eV. The shifts of metal–metal bonds in GaSe and InSe had the right sign and were 33% too small, but are too few for a test. No shift at a vacancy or a hydride was checked.", "series": "XPS shifts: added H atoms in amorphous In–Ga–Zn oxide (In:Ga:Zn = 2:1:3)", "cell": {"name": "cell 6, site 136", "atoms_with_no_defect": "In24 Ga12 Zn36 O90", "side_Å": 12.56, "film's_density_g/cm³": 6.06}, "charge": "+1", "hydrogen_is": "a hydroxyl", "atoms_within_4_Å_of_the_defect_or_described_below,_by_their_numbers_in_this_cell,_xyz_in_Å": "H 162: 0.00 0.00 0.00; O 74: -0.52 -0.52 -0.64; O 109: 1.41 1.34 -0.49; In 0: 1.26 -0.12 -2.13; O 156: 0.31 0.81 2.35; Zn 45: -0.31 -1.02 2.37; In 5: -2.61 -0.06 -0.32; Zn 55: -0.15 2.71 -0.41; Zn 64: 2.01 1.12 1.51; In 2: 0.01 -2.65 -0.85; O 90: 0.21 -2.53 1.26; O 81: -1.86 1.96 -1.06; O 132: 2.14 -1.78 -0.87; O 116: -2.58 0.75 1.61; Zn 44: -1.33 2.07 2.13; Zn 48: 2.30 -2.30 1.27; O 136: 3.12 -0.51 1.49; O 125: 0.35 -2.04 -2.88; Zn 67: 3.59 -0.33 -0.49; O 76: -2.52 -0.57 -2.70; O 138: 0.21 0.69 -3.71; O 130: -3.26 -1.86 0.54; In 19: -1.70 1.39 -3.15", "atoms": [{"line": "O 1s of atom 74", "is": "a hydroxyl's O", "neighbours_(and_how_many_O_each_metal_has)": "In at 2.16 Å (6 O), In at 2.20 Å (6 O), In at 2.36 Å (6 O); H at 0.975 Å", "from_the_defect_Å": 0.98, "in_the_perfect_film": "In at 2.09 Å (6 O), In at 2.13 Å (6 O), In at 2.28 Å (6 O), Zn at 2.32 Å (4 O)", "moved_from_there_Å": 0.26, "initial-state_shift_in_r²SCAN_eV": 0.94, "of_which_the_change_from_the_perfect_film_eV": 1.42, "shift_with_the_hole_eV": {"r²SCAN": 1.61, "LAK": 1.78, "HSE06": 1.64}}, {"line": "In 3d of atom 2", "is": "the most changed metal within 4 Å", "neighbours": "O at 2.12, 2.12, 2.15, 2.15, 2.20 and 2.30 Å; nearest metal Zn at 3.02 Å", "from_the_defect_Å": 2.78, "in_the_perfect_film": "O at 2.12, 2.13, 2.14, 2.16, 2.16 and 2.38 Å; nearest metal Zn at 3.00 Å", "moved_from_there_Å": 0.08, "initial-state_shift_in_r²SCAN_eV": -0.05, "of_which_the_change_from_the_perfect_film_eV": 0.29, "shift_with_the_hole_eV": {"r²SCAN": 0.03, "LAK": 0.03, "HSE06": 0.01}}], "other_atoms_within_4_Å": {"columns": "the atom (and its neighbours), its distance from the defect in Å, its initial-state shift in r²SCAN, and the change in that from the perfect film, in eV", "rows": ["O 109 (InZn3) 2.00 -0.17 0.12", "In 0 (6 O) 2.48 -0.05 0.13", "O 156 (Zn4) 2.51 0.04 0.20", "Zn 45 (3 O, was 4 O) 2.60 0.73 0.26", "In 5 (6 O) 2.63 -0.11 0.27", "Zn 55 (4 O) 2.75 0.33 0.09", "Zn 64 (4 O) 2.75 -0.30 0.12", "O 90 (In2Zn2) 2.84 0.49 0.33", "O 81 (In2Zn2) 2.90 0.32 0.05", "O 132 (In3Zn2) 2.92 -0.22 0.17", "O 116 (InZn2) 3.13 -0.39 0.06", "Zn 44 (4 O) 3.25 0.18 0.02", "Zn 48 (5 O) 3.49 -0.10 0.12", "O 136 (InZn3) 3.49 0.10 0.04", "O 125 (In3Ga) 3.55 -0.14 0.07", "Zn 67 (5 O) 3.64 0.01 0.05", "O 76 (In4) 3.74 0.29 0.06", "O 138 (In2Ga) 3.78 -0.11 0.10", "O 130 (In2Zn) 3.80 -0.21 0.14", "In 19 (6 O) 3.84 0.20 0.07"]}, "initial-state_shifts_in_r²SCAN_of_the_cell's_89_O_other_than_a_hydroxyl's": {"mean_change_from_the_perfect_film_of_the_11_within_4_Å_eV": 0.12, "greatest_eV": {"here": 0.94, "at_the_same_sites_in_the_perfect_film": 0.96}, "number_over_+0.8_eV": {"here": 1, "at_the_same_sites_in_the_perfect_film": 1}}, "rough_addition_to_the_shifts_beside_the_defect_if_it_were_alone,_with_no_background_or_free_carriers,_as_a_point_charge_in_the_film's_calculated_static_permittivity_eV": 0.18, "mean_seconds_for_one_hole_on_16_vCPUs,_with_the_last_two_starting_from_r²SCAN's_orbitals": {"the start in PBEsol": 244, "r²SCAN": 393, "LAK": 456, "HSE06": 2285}, "run_times": ["r²SCAN ground state, with core levels and field gradients, in VASP, 2 runs (162 to 163 atoms): 612 to 613 s each on 16 vCPUs (AMD EPYC, Intel Xeon).", "single points with a core hole in r²SCAN, then LAK, then HSE06, in VASP, 2 runs (163 atoms): 3,148 to 3,613 s each on 16 vCPUs (Intel Xeon).", "LAK ground state, with core levels and field gradients, in VASP (163 atoms): 772 s on 16 vCPUs (Intel Xeon).", "HSE06 ground state, with core levels and field gradients, in VASP (163 atoms): 2,771 s on 16 vCPUs (Intel Xeon)."]}